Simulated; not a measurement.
{"material": "amorphous Ta₇₇La₁₂Al₁₁ oxide", "nominal_atomic_percent": {"Al": 3.36, "La": 3.67, "O": 69.42, "Ta": 23.55}, "how_its_cells_were_made": "The learned potential PET-MAD-S 1.6 cooled 6 melts of about 99 atoms (starting temperature 3900 to 4500 K) at 85 to 98 K/ps, with its pressure corrected to DFT's, to 45% of their starting temperature, and then to 300 K in a few ps. VASP, in r²SCAN+rVV10 without spin, then relaxed each glass's atoms and volume at 0 K. Springs kept the hot anions from pairing. So fast a quench leaves more disorder than a real glass has, and the composition may really crystallise or unmix.", "cell": "Number 1 of 6. One cell's values scatter about the glass's.", "atoms_in_the_cell": {"Al": 3, "La": 4, "O": 68, "Ta": 23}, "structure": {"method": "A learned potential's quench, last relaxed in r²SCAN+rVV10 by our DFT code.", "cubic_cell_side_angstrom": 11.251, "positions_angstrom": {"Al": [[2.54, 6.31, 2.16], [8.23, 2.47, 7.88], [0.63, 7.0, 7.66]], "La": [[8.84, 5.95, 7.16], [0.36, 4.17, 9.89], [10.97, 9.66, 6.07], [0.26, 0.05, 0.91]], "O": [[4.15, 9.87, 0.22], [6.8, 8.49, 4.24], [3.55, 2.29, 3.65], [0.21, 1.36, 10.18], [1.13, 6.21, 1.03], [1.2, 8.74, 7.77], [5.61, 7.88, 10.24], [6.61, 7.11, 6.58], [1.99, 9.63, 5.23], [2.01, 4.32, 5.49], [8.33, 8.34, 10.85], [7.97, 1.76, 4.4], [1.53, 2.0, 2.17], [7.48, 5.09, 0.21], [10.22, 11.02, 7.85], [4.58, 6.29, 7.91], [5.01, 0.22, 2.43], [6.13, 8.84, 1.6], [6.1, 3.82, 4.12], [4.01, 11.19, 9.0], [1.13, 2.69, 7.8], [9.81, 3.99, 5.47], [2.68, 8.16, 1.34], [3.11, 4.4, 7.97], [10.45, 3.85, 0.61], [3.01, 4.67, 2.89], [6.56, 10.73, 10.87], [8.77, 3.69, 2.93], [0.24, 9.12, 3.19], [8.79, 8.82, 2.21], [5.61, 1.93, 10.31], [4.1, 8.78, 7.98], [7.95, 5.67, 4.89], [9.3, 10.93, 0.33], [1.92, 9.46, 10.18], [3.32, 6.98, 10.45], [5.43, 3.6, 1.36], [9.66, 5.63, 9.48], [9.66, 6.43, 0.92], [10.38, 7.57, 6.88], [7.56, 3.61, 6.7], [7.72, 2.23, 0.96], [8.72, 10.16, 5.61], [4.63, 5.96, 5.05], [2.53, 4.32, 10.58], [5.97, 10.89, 5.05], [7.36, 6.71, 8.95], [7.92, 3.12, 9.47], [11.24, 8.67, 0.52], [3.41, 1.21, 0.36], [0.72, 2.28, 4.97], [4.21, 9.14, 3.51], [6.31, 6.07, 2.89], [4.28, 6.32, 1.6], [7.49, 0.98, 7.43], [6.7, 9.43, 7.75], [0.13, 5.19, 7.4], [2.1, 6.78, 6.64], [5.38, 4.55, 10.07], [2.16, 7.15, 3.67], [0.4, 4.3, 3.03], [1.65, 0.07, 7.72], [0.89, 6.71, 9.45], [10.25, 6.46, 3.3], [7.5, 10.99, 2.45], [10.02, 2.5, 7.66], [2.26, 10.74, 2.46], [10.14, 1.05, 2.52]], "Ta": [[7.23, 10.69, 6.46], [7.88, 9.84, 0.65], [5.87, 9.97, 3.34], [0.19, 3.57, 6.37], [10.35, 7.94, 2.16], [2.57, 9.8, 8.45], [3.32, 1.02, 2.23], [5.78, 7.79, 8.26], [3.29, 5.49, 6.41], [0.13, 1.07, 8.36], [2.23, 9.01, 3.57], [8.41, 1.46, 2.55], [5.01, 4.69, 2.72], [10.1, 4.81, 2.12], [1.45, 7.66, 11.01], [3.77, 5.23, 9.6], [4.79, 0.25, 10.6], [6.41, 6.74, 4.69], [4.61, 8.1, 0.58], [7.88, 3.64, 4.83], [1.78, 3.17, 3.66], [6.75, 3.31, 10.93], [8.41, 6.42, 10.57]]}}, "density": {"method": "The volume that VASP's r²SCAN+rVV10 gave after the learned potential's quench.", "known_error": "It was 4% from the measured density (root mean square) in 45 oxide glasses and dense films.", "g_per_cm3": 6.86}, "thermal_conductivity": {"method": "Calculated by the harmonic theory of Allen and Feldman, in r²SCAN+rVV10 without spin, by our plane-wave PAW DFT code. That relaxed the cell's atoms again at its volume, to 0.003 eV/Å, and found its force constants by perturbation theory, at 500 eV and Γ. They were interpolated to 4×4×4 wavevectors, with the long-ranged forces of the Born charges. A mode's diffusivity sums its couplings to the others by the heat flux, and we gave that sum's delta function a Gaussian's standard deviation of 1.1 meV, which is four spacings of the lower half of the modes. The modes have Bose–Einstein statistics, and the structure is frozen at every temperature. Anharmonicity, the long free paths of sound waves, any electrons' heat and a film's interfaces are left out.", "known_error": "It usually reads low, and it failed its check on films. For about 55 bulk oxide glasses at room temperature, it gave a median 0.8 of the measured value, and 0.65 to 1.1 for eight in ten. About a quarter of those were measured as diffusivities, which we multiplied by our own heat capacities. For 19 oxide and nitride films the median was 0.8 too, but that range was 0.5 to 1.6, and it predicted the changes between one laboratory's films no better than assuming none. In–Zn and In–Ga–Zn oxides read 0.45 to 0.75, and no oxide of Hf or Zr could be checked. Other temperatures are nearly unchecked, and the cold values can be much lower still, as Si₃N₄'s was at 100 K.", "at_300_k_w_per_m_k": 0.608, "along_x_y_and_z_at_300_k_w_per_m_k": [0.643, 0.612, 0.569], "by_temperature_w_per_m_k": {"100 K": 0.326, "150 K": 0.433, "200 K": 0.51, "250 K": 0.566, "300 K": 0.608, "400 K": 0.663, "500 K": 0.695, "600 K": 0.715}}, "dielectric_response": {"method": "Perturbation theory in r²SCAN+rVV10 by our DFT code, on a shifted 2×2×2 mesh, with the ions' part from the harmonic modes at Γ. One soft mode can dominate that part in a cell.", "known_error": "These weren't themselves checked against measurements. In 356 oxide cells both constants were a median 2% above those of a method in VASP, whose static constant erred by about 25% against measured oxides. That one was 1.6 to 1.8 times too high for five of nine films with much La or Zr, and only 0.4 to 0.6 of the four highest measured constants, those of Nb₂O₅, SrTa₂O₆, LaLuO₃ and a bismuth borate.", "electronic_dielectric_constant": 3.92, "static_dielectric_constant": 16.2, "mean_born_charges_e": {"Al": 3.18, "La": 4.42, "O": -2.36, "Ta": 5.81}}, "run_times": ["r²SCAN+rVV10 relaxation, perturbation theory with a field and Allen–Feldman sums in our DFT code (98 atoms): 625 s on 16 vCPUs (AMD EPYC)."]}